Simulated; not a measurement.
{"formula": "TlPb8O4Br9", "space_group": "P4/n", "property": "band gap", "method": {"name": "HSE06, without phonons or spin–orbit coupling, but for the values that name the coupling", "program": "dft", "known_error": "In our tests on ten halides of Tl or Pb, HSE06 without spin–orbit coupling missed the measured gap by 0.3 eV on average, either way."}, "notes": ["HSE06's band edges were sought on its k-mesh, at points where the ground state's bands lie at or near their edges, and where its own levels pointed to a narrower gap. So a place that symmetry doesn't fix is usually taken from those bands, and is only rough.", "The change that spin–orbit coupling makes to the gap is from HSE06 made self-consistent with it.", "HSE06's band edges weren't searched for again with the coupling, so its gap with that may really be narrower.", "In our tests on five halides of Tl or Pb, HSE06's gap with the coupling was 0.4 to 1.0 eV narrower than the measured one.", "Coordinates of k are in the reciprocal axes of the conventional cell."], "caution": "The crystal's structure or ground state is in some doubt; see the notes after the results.", "structure": {"origin_choice": 2, "cell": {"a": 12.287, "c": 8.18}, "sites": [["Tl", "2c", 0.25, 0.25, 0.3314], ["Pb", "8g", 0.017, 0.6693, 0.1737], ["Pb", "8g", 0.1098, 0.694, 0.6464], ["O", "8g", 0.1418, 0.7038, 0.3712], ["Br", "2a", 0.25, 0.75, 0], ["Br", "8g", 0.0402, 0.1308, 0.1156], ["Br", "8g", 0.0685, 0.1301, 0.5922]], "relaxed_in": "r²SCAN+rVV10", "starting_structure": "a calculated one from the Materials Project"}, "values": {"band_gap_eV": 3.7, "gap_type": "indirect, but nearly direct", "valence_top_at": "Γ", "conduction_bottom_at": "near k = (0.11, 0.22, 0)", "least_direct_gap_eV": 3.72, "least_direct_gap_at": "near k = (0.08, 0.19, 0)", "band_gap_with_spin_orbit_eV": 3.26, "gap_type_with_spin_orbit": "direct, or nearly so", "least_direct_gap_with_spin_orbit_eV": 3.26}, "ground_state": {"method": "r²SCAN+rVV10", "program": "dft", "energy_above_hull_meV_per_atom": 0, "band_gap_eV": 3.19, "band_gap_with_spin_orbit_eV": 2.74, "magnetic_order": "none"}, "notes_on_the_results": {"notes": ["At their nearest, the two edges' k-points lie 0.13 Å⁻¹ apart.", "The remaining notes are on the crystal's structure and ground state.", "The ground state's band edges weren't searched for again with spin–orbit coupling, so its gap with that may be too wide."]}, "run_times": {"this_property": ["HSE06 single point with band energies, 2 runs (44 atoms, 4 k-points): 43 s (bands at 2 k-points) and 56 s (bands at 7 k-points) on 32 vCPUs.", "HSE06+SOC single point with band energies (44 atoms, 4 k-points, bands at 2 k-points): 3.0 min on 32 vCPUs (AMD EPYC).", "Together these used 2.5 vCPU-hours."]}}